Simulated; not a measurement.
{"formula": "LaPtBN", "space_group": "P4/nmm", "property": "Bader charges", "method": {"name": "r²SCAN, with Bader's analysis of the density", "program": "our DFT code", "known_error": "In our tests on over 100 crystals, our DFT code's and VASP's mean charges of an element differed by 0.01 e in the median, and by about 0.3 e at most, in perchlorates, where our DFT code's match a calculation with all the electrons."}, "notes": ["A Bader charge is not an oxidation state: in a salt it's usually smaller, and in an alloy it also counts how the atoms share the space.", "Our own script averages the atoms' charges, and gives any maximum of the density on a bond between two like atoms of a non-metal or metalloid to those atoms.", "Electrons between the atoms, as in an electride, count as an atom's unless the density has a maximum there.", "The values leave out spin–orbit coupling."], "structure": {"origin_choice": 2, "cell": {"a": 3.837, "c": 7.867}, "sites": [["La", "2c", 0.25, 0.25, 0.3339], ["Pt", "2a", 0.75, 0.25, 0], ["B", "2c", 0.25, 0.25, 0.837], ["N", "2c", 0.25, 0.25, 0.6542]], "relaxed_in": "r²SCAN", "starting_structure": "a calculated one from the Alexandria database"}, "values": {"mean_charges_e": {"La": 1.76, "Pt": -0.66, "B": 0.96, "N": -2.07}, "mean_basin_volumes_Å3": {"La": 19.3, "Pt": 18.2, "B": 5.3, "N": 15.2}}, "ground_state": {"method": "r²SCAN", "program": "our DFT code", "energy_above_hull_meV_per_atom": 78, "magnetic_order": "none"}, "run_times": {"this_property": ["Our DFT code, r²SCAN single point with Bader charges (8 atoms, 810 k-points): 27 s on 4 vCPUs (Intel Xeon)."]}}